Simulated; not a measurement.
{"material": "amorphous Ti₀.₆Zn₀.₄O₁.₆ on SiGe", "family": "amorphous insulators on silicon, germanium and other cubic channels", "design": {"channel": "SiGe", "host": "Ti", "guest": "Zn", "share": 0.4, "nitrogen": 0}, "what": "one periodic stack of amorphous Ti₀.₆Zn₀.₄O₁.₆ and SiGe(001), with two interfaces", "formula": "Ti30Zn20Ge44O96Si44", "method": "A stack is periodic, with two abrupt interfaces on SiGe(001), and has no native oxide, interlayer, hydrogen or fixed charge. The insulator has just enough extra anions to take the electrons of the faces' cut bonds. The channel is an unstrained, ordered cell of eight atoms, and not a random alloy. The insulator was melted and quenched between the faces by the learned potential PET-MAD, with every mass set to 25 u, under restraints that keep the channel whole, its back bonds free of anions, the anions apart and the film unpolarised. Then r²SCAN relaxed it for up to about eight steps at one k-point, with the channel's inner planes held, and lined up the two sides by the potentials at their atoms. The insulator's edges are medians over 6 cells of the glass alone, which PET-MAD quenched and r²SCAN relaxed. They are from PBE0 with 1/ε∞ of exact exchange, in one snapshot of PET-MAD's zero-point and 300 K vibrations. The channel's edges are HSE06's at r²SCAN's lattice, with the valence edge raised as spin–orbit coupling raises r²SCAN's. The code is our DFT code, but for the channel's lattice and spin–orbit shift and the glass's ε∞, which are VASP's.", "check_against_measurements": {"summary": "This method failed its check, against internal photoemission from one group on 12 channels and photoemission from seven groups on silicon. Between channels, a change in the insulator's conduction edge over the channel's valence edge was 0.68 eV off (root mean square), where 0.5 was allowed and predicting no change gives 0.70. A change of insulator was 0.69 eV off for electrons, against 0.64, and 0.87 for holes, against 0.92. Without silica, both were about twice as far off as predicting no change. Against internal photoemission, the conduction edges of insulators other than silica lay 0.5 eV too low on silicon, on average, and 0.5 eV too high on germanium. Barriers for holes were 0.7 eV too high on average, and Al₂O₃'s and HfO₂'s on silicon 0.9 to 2.3 eV too high. Nine of the alloy channels weren't compared, SiGe among them. The channel's gap, which the barrier for electrons subtracts, is unchecked, as are the density, the permittivity and the bonds.", "properties": {}}, "caveats": ["The potential feels no long-range field, and it sets where the ions near the interface end up, and so the interface's dipole. Melting eight pairs again in r²SCAN moved their mean barriers by up to 0.7 eV, and the standard errors leave that out.", "A stack has a gap if r²SCAN gives it over 0.3 eV at its one k-point. The others are averaged in, and the mean is unsound if they are the majority.", "By our own rule, a cell is partly crystallised if its cations' strongest Bragg peak is over half a perfect crystal's. Glassy ones have 0.15 to 0.4 of it, and some lie between.", "The hybrid's gaps of these glasses can miss those of real films by about 2 eV either way. Silica's is 9.9 eV against a measured 8.9 (Afanas'ev and Stesmans, 2000)."], "this_stack": {"electron_barrier_ev": 1.701, "hole_barrier_ev": 2.347, "r2scan_gap_at_one_k_point_ev": 1.201}, "mean_of_all_stacks": {"electron_barrier_ev": 0.916, "hole_barrier_ev": 3.134, "percent_with_a_gap": 100.0}, "partly_crystallised": false, "strongest_bragg_peak_of_the_cations": 0.249, "mean_atom_of_the_channel_faces": {"bonds_to_insulator_anions": 2.0, "bonds_to_insulator_cations": 0.0, "bonds_along_the_face": 0.0, "share_with_under_four_bonds": 0.0}, "largest_force_left_ev_angstrom": 0.26, "quench_ps": 15.3, "structure_from_learned_potential": {"lattice_angstrom": [[11.106, 0.0, 0.0], [0.0, 11.106, 0.0], [0.0, 0.0, 31.242]], "sites_fractional": [["Si", 0.9914, 0.9705, 0.4488], ["Ge", 0.2778, 0.2642, 0.4477], ["Si", 0.9813, 0.4638, 0.4425], ["Ge", 0.2572, 0.7636, 0.4394], ["Si", 0.4688, 0.9654, 0.4426], ["Ge", 0.7634, 0.2612, 0.4429], ["Si", 0.4888, 0.4745, 0.4486], ["Ge", 0.7796, 0.7691, 0.4379], ["Si", 0.1266, 0.3646, 0.4014], ["Ge", 0.3798, 0.1187, 0.4001], ["Si", 0.1191, 0.8779, 0.3972], ["Ge", 0.3835, 0.6155, 0.4027], ["Si", 0.6211, 0.3756, 0.4002], ["Ge", 0.8882, 0.1175, 0.4037], ["Si", 0.6186, 0.8719, 0.4], ["Ge", 0.8893, 0.6174, 0.3983], ["Si", 0.0037, 0.2449, 0.3566], ["Ge", 0.2452, 0.0039, 0.3549], ["Si", 0.0052, 0.7477, 0.3542], ["Ge", 0.2459, 0.4997, 0.3573], ["Si", 0.5032, 0.2474, 0.3561], ["Ge", 0.7468, 0.0025, 0.3576], ["Si", 0.5018, 0.7443, 0.3562], ["Ge", 0.7464, 0.5013, 0.3559], ["Si", 0.1223, 0.125, 0.3111], ["Ge", 0.3778, 0.375, 0.3111], ["Si", 0.1223, 0.625, 0.3111], ["Ge", 0.3778, 0.875, 0.3111], ["Si", 0.6223, 0.125, 0.3111], ["Ge", 0.8778, 0.375, 0.3111], ["Si", 0.6223, 0.625, 0.3111], ["Ge", 0.8778, 0.875, 0.3111], ["Si", 0.0027, 0.0, 0.2666], ["Ge", 0.2472, 0.25, 0.2666], ["Si", 0.0027, 0.5, 0.2666], ["Ge", 0.2472, 0.75, 0.2666], ["Si", 0.5027, 0.0, 0.2666], ["Ge", 0.7472, 0.25, 0.2666], ["Si", 0.5027, 0.5, 0.2666], ["Ge", 0.7472, 0.75, 0.2666], ["Si", 0.1223, 0.375, 0.2222], ["Ge", 0.3778, 0.125, 0.2222], ["Si", 0.1223, 0.875, 0.2222], ["Ge", 0.3778, 0.625, 0.2222], ["Si", 0.6223, 0.375, 0.2222], ["Ge", 0.8778, 0.125, 0.2222], ["Si", 0.6223, 0.875, 0.2222], ["Ge", 0.8778, 0.625, 0.2222], ["Si", 0.0027, 0.25, 0.1777], ["Ge", 0.2472, 0.0, 0.1777], ["Si", 0.0027, 0.75, 0.1777], ["Ge", 0.2472, 0.5, 0.1777], ["Si", 0.5027, 0.25, 0.1777], ["Ge", 0.7472, 0.0, 0.1777], ["Si", 0.5027, 0.75, 0.1777], ["Ge", 0.7472, 0.5, 0.1777], ["Si", 0.1223, 0.125, 0.1333], ["Ge", 0.3778, 0.375, 0.1333], ["Si", 0.1223, 0.625, 0.1333], ["Ge", 0.3778, 0.875, 0.1333], ["Si", 0.6223, 0.125, 0.1333], ["Ge", 0.8778, 0.375, 0.1333], ["Si", 0.6223, 0.625, 0.1333], ["Ge", 0.8778, 0.875, 0.1333], ["Si", 0.0014, 0.0018, 0.0894], ["Ge", 0.246, 0.2543, 0.0859], ["Si", 0.0017, 0.5021, 0.0858], ["Ge", 0.2437, 0.7571, 0.0895], ["Si", 0.499, 0.0032, 0.0886], ["Ge", 0.7457, 0.2552, 0.0882], ["Si", 0.4991, 0.502, 0.0892], ["Ge", 0.751, 0.7508, 0.0889], ["Si", 0.1226, 0.3801, 0.0385], ["Ge", 0.3811, 0.1303, 0.0413], ["Si", 0.1173, 0.8788, 0.0436], ["Ge", 0.3817, 0.6391, 0.0479], ["Si", 0.6155, 0.3792, 0.0434], ["Ge", 0.8852, 0.1333, 0.0465], ["Si", 0.6263, 0.8808, 0.0473], ["Ge", 0.8844, 0.6386, 0.0409], ["Si", 0.0137, 0.2332, 0.997], ["Ge", 0.2261, 0.0229, 0.9988], ["Si", 0.025, 0.7467, 0.9935], ["Ge", 0.2405, 0.5411, 0.0008], ["Si", 0.5285, 0.2293, 0.9975], ["Ge", 0.7413, 0.0213, 0.0041], ["Si", 0.5213, 0.7468, 0.0038], ["Ge", 0.721, 0.5362, 0.0034], ["O", 0.9389, 0.8176, 0.6261], ["O", 0.4833, 0.9955, 0.8939], ["O", 0.6932, 0.3016, 0.8963], ["O", 0.5841, 0.4291, 0.8082], ["O", 0.2315, 0.6379, 0.7594], ["Zn", 0.4073, 0.8992, 0.7373], ["O", 0.6012, 0.7043, 0.6655], ["O", 0.988, 0.5623, 0.7423], ["O", 0.2093, 0.0473, 0.8425], ["O", 0.9145, 0.281, 0.56], ["O", 0.3196, 0.3161, 0.6792], ["Ti", 0.904, 0.4212, 0.5324], ["O", 0.9844, 0.5313, 0.5669], ["Ti", 0.6804, 0.5606, 0.7836], ["O", 0.4865, 0.545, 0.6076], ["O", 0.6086, 0.4208, 0.6825], ["Ti", 0.9601, 0.4126, 0.7753], ["O", 0.7434, 0.6845, 0.4835], ["O", 0.5552, 0.7201, 0.5456], ["Ti", 0.8363, 0.1962, 0.6029], ["O", 0.1553, 0.1766, 0.5896], ["O", 0.2002, 0.9204, 0.6385], ["O", 0.6554, 0.1033, 0.6582], ["Ti", 0.6441, 0.8565, 0.5701], ["Ti", 0.5277, 0.316, 0.8984], ["O", 0.8042, 0.9743, 0.9561], ["Zn", 0.2031, 0.8123, 0.6876], ["O", 0.7759, 0.7019, 0.5705], ["O", 0.1253, 0.6447, 0.9832], ["O", 0.1131, 0.1336, 0.9786], ["O", 0.8016, 0.4237, 0.7853], ["O", 0.9902, 0.0271, 0.8874], ["O", 0.5342, 0.2754, 0.6313], ["Zn", 0.1705, 0.0922, 0.7254], ["O", 0.0158, 0.2915, 0.8147], ["Ti", 0.0955, 0.6587, 0.7824], ["Zn", 0.0926, 0.0502, 0.6298], ["Ti", 0.9459, 0.6781, 0.7016], ["O", 0.3237, 0.359, 0.6001], ["O", 0.5242, 0.6573, 0.7763], ["O", 0.1257, 0.2549, 0.8919], ["Ti", 0.1928, 0.2824, 0.6355], ["Ti", 0.6663, 0.6101, 0.5248], ["O", 0.3913, 0.5391, 0.6796], ["O", 0.8867, 0.873, 0.4593], ["O", 0.2566, 0.9821, 0.9428], ["O", 0.7416, 0.2145, 0.7334], ["O", 0.387, 0.3773, 0.4622], ["Ti", 0.333, 0.9339, 0.6024], ["Ti", 0.8319, 0.3672, 0.9213], ["O", 0.1309, 0.7922, 0.8208], ["Zn", 0.9143, 0.6001, 0.8599], ["O", 0.7139, 0.8945, 0.6225], ["O", 0.8715, 0.5832, 0.6524], ["Ti", 0.4176, 0.4269, 0.8228], ["Zn", 0.9461, 0.4205, 0.6663], ["O", 0.2518, 0.9619, 0.5523], ["O", 0.5506, 0.5287, 0.4907], ["O", 0.4575, 0.8282, 0.9673], ["Ti", 0.1971, 0.924, 0.8009], ["O", 0.3725, 0.7678, 0.6971], ["O", 0.1167, 0.1681, 0.6763], ["O", 0.7558, 0.4714, 0.5396], ["O", 0.9751, 0.3406, 0.7236], ["O", 0.9331, 0.442, 0.8853], ["Ti", 0.4492, 0.7383, 0.8231], ["O", 0.6344, 0.1337, 0.9871], ["Zn", 0.3522, 0.2712, 0.5493], ["Zn", 0.1571, 0.1093, 0.5337], ["O", 0.7548, 0.9482, 0.8742], ["Zn", 0.0262, 0.1211, 0.8326], ["Ti", 0.9161, 0.6787, 0.5961], ["Ti", 0.391, 0.8921, 0.919], ["Ti", 0.1114, 0.3844, 0.8602], ["Ti", 0.3745, 0.2799, 0.7315], ["O", 0.034, 0.5024, 0.4894], ["O", 0.8326, 0.8196, 0.7014], ["O", 0.0403, 0.5308, 0.8185], ["Ti", 0.4404, 0.4151, 0.6395], ["O", 0.167, 0.7295, 0.4855], ["O", 0.5877, 0.7977, 0.8436], ["O", 0.9831, 0.8166, 0.9516], ["O", 0.4598, 0.4612, 0.8889], ["O", 0.0885, 0.3955, 0.6362], ["O", 0.5249, 0.0417, 0.4802], ["Ti", 0.6194, 0.1021, 0.524], ["O", 0.2431, 0.2312, 0.5019], ["O", 0.4932, 0.1765, 0.5526], ["O", 0.7643, 0.6407, 0.8235], ["O", 0.0827, 0.6954, 0.6772], ["O", 0.259, 0.573, 0.5446], ["O", 0.4739, 0.2751, 0.9524], ["O", 0.3665, 0.8712, 0.4588], ["Ti", 0.3283, 0.5782, 0.898], ["Ti", 0.8446, 0.9276, 0.6516], ["Ti", 0.1157, 0.611, 0.5295], ["O", 0.3645, 0.8644, 0.8018], ["O", 0.9268, 0.2794, 0.9589], ["O", 0.285, 0.1758, 0.7631], ["Ti", 0.6477, 0.2586, 0.685], ["O", 0.7059, 0.2083, 0.4911], ["O", 0.373, 0.7685, 0.6081], ["Zn", 0.1304, 0.8653, 0.5266], ["O", 0.3639, 0.7514, 0.8873], ["O", 0.3351, 0.547, 0.9554], ["O", 0.3708, 0.5843, 0.8333], ["O", 0.2295, 0.9331, 0.7386], ["Zn", 0.6329, 0.0721, 0.7528], ["O", 0.8199, 0.2895, 0.6522], ["O", 0.9083, 0.0242, 0.704], ["O", 0.009, 0.7842, 0.7503], ["O", 0.4544, 0.2526, 0.8517], ["O", 0.7963, 0.893, 0.7881], ["O", 0.7023, 0.9492, 0.5292], ["O", 0.5726, 0.924, 0.7349], ["O", 0.2571, 0.362, 0.8307], ["O", 0.0369, 0.0145, 0.7815], ["O", 0.876, 0.3733, 0.4643], ["Zn", 0.7009, 0.5604, 0.673], ["Zn", 0.9049, 0.1934, 0.7067], ["Zn", 0.3859, 0.5891, 0.7391], ["O", 0.7352, 0.619, 0.7332], ["Zn", 0.6898, 0.2872, 0.7941], ["O", 0.1835, 0.5219, 0.8892], ["Ti", 0.5409, 0.1146, 0.615], ["O", 0.0623, 0.0057, 0.4925], ["O", 0.7027, 0.1451, 0.578], ["O", 0.8836, 0.7673, 0.8749], ["O", 0.5153, 0.9539, 0.5811], ["O", 0.6541, 0.1289, 0.8103], ["Ti", 0.7541, 0.8162, 0.8382], ["Ti", 0.8917, 0.9138, 0.9112], ["Zn", 0.6595, 0.7864, 0.7181], ["Zn", 0.6102, 0.0444, 0.8584], ["Zn", 0.2998, 0.1885, 0.8272], ["Ti", 0.4458, 0.6801, 0.6537], ["O", 0.518, 0.2094, 0.7236], ["O", 0.3897, 0.4188, 0.763], ["O", 0.3914, 0.0682, 0.6328], ["O", 0.0464, 0.7412, 0.558], ["Ti", 0.9196, 0.9213, 0.7514], ["O", 0.6154, 0.6481, 0.9848], ["O", 0.7694, 0.4849, 0.9527], ["Zn", 0.1432, 0.0902, 0.9103], ["Zn", 0.4041, 0.6419, 0.5635], ["O", 0.9189, 0.0606, 0.6188]]}, "structure_after_r2scan": {"lattice_angstrom": [[11.106, 0.0, 0.0], [0.0, 11.106, 0.0], [0.0, 0.0, 31.242]], "sites_fractional": [["Si", 0.9899, 0.9697, 0.4478], ["Ge", 0.2746, 0.2641, 0.4471], ["Si", 0.9798, 0.4659, 0.4401], ["Ge", 0.2581, 0.7659, 0.4395], ["Si", 0.4697, 0.9671, 0.4447], ["Ge", 0.7633, 0.2591, 0.4415], ["Si", 0.486, 0.4722, 0.4489], ["Ge", 0.7786, 0.7681, 0.4378], ["Si", 0.1258, 0.3647, 0.4006], ["Ge", 0.3804, 0.1188, 0.401], ["Si", 0.1202, 0.8772, 0.3973], ["Ge", 0.3825, 0.6161, 0.4038], ["Si", 0.6195, 0.3737, 0.4008], ["Ge", 0.888, 0.118, 0.4031], ["Si", 0.618, 0.8718, 0.4014], ["Ge", 0.8869, 0.6198, 0.3973], ["Si", 0.0033, 0.2445, 0.3557], ["Ge", 0.2462, 0.0038, 0.3548], ["Si", 0.0055, 0.7487, 0.3536], ["Ge", 0.2471, 0.5001, 0.3569], ["Si", 0.5022, 0.2472, 0.3559], ["Ge", 0.7463, 0.0007, 0.3574], ["Si", 0.5018, 0.7448, 0.3565], ["Ge", 0.745, 0.4993, 0.3556], ["Si", 0.1223, 0.125, 0.3111], ["Ge", 0.3778, 0.375, 0.3111], ["Si", 0.1223, 0.625, 0.3111], ["Ge", 0.3778, 0.875, 0.3111], ["Si", 0.6223, 0.125, 0.3111], ["Ge", 0.8778, 0.375, 0.3111], ["Si", 0.6223, 0.625, 0.3111], ["Ge", 0.8778, 0.875, 0.3111], ["Si", 0.0027, 0.0, 0.2666], ["Ge", 0.2472, 0.25, 0.2666], ["Si", 0.0027, 0.5, 0.2666], ["Ge", 0.2472, 0.75, 0.2666], ["Si", 0.5027, 0.0, 0.2666], ["Ge", 0.7472, 0.25, 0.2666], ["Si", 0.5027, 0.5, 0.2666], ["Ge", 0.7472, 0.75, 0.2666], ["Si", 0.1223, 0.375, 0.2222], ["Ge", 0.3778, 0.125, 0.2222], ["Si", 0.1223, 0.875, 0.2222], ["Ge", 0.3778, 0.625, 0.2222], ["Si", 0.6223, 0.375, 0.2222], ["Ge", 0.8778, 0.125, 0.2222], ["Si", 0.6223, 0.875, 0.2222], ["Ge", 0.8778, 0.625, 0.2222], ["Si", 0.0027, 0.25, 0.1777], ["Ge", 0.2472, 0.0, 0.1777], ["Si", 0.0027, 0.75, 0.1777], ["Ge", 0.2472, 0.5, 0.1777], ["Si", 0.5027, 0.25, 0.1777], ["Ge", 0.7472, 0.0, 0.1777], ["Si", 0.5027, 0.75, 0.1777], ["Ge", 0.7472, 0.5, 0.1777], ["Si", 0.1223, 0.125, 0.1333], ["Ge", 0.3778, 0.375, 0.1333], ["Si", 0.1223, 0.625, 0.1333], ["Ge", 0.3778, 0.875, 0.1333], ["Si", 0.6223, 0.125, 0.1333], ["Ge", 0.8778, 0.375, 0.1333], ["Si", 0.6223, 0.625, 0.1333], ["Ge", 0.8778, 0.875, 0.1333], ["Si", 0.0004, 0.0014, 0.0897], ["Ge", 0.245, 0.2537, 0.0863], ["Si", 0.9995, 0.5025, 0.0863], ["Ge", 0.2435, 0.757, 0.0899], ["Si", 0.4981, 0.0026, 0.0887], ["Ge", 0.745, 0.2548, 0.0884], ["Si", 0.4986, 0.501, 0.0894], ["Ge", 0.7501, 0.7513, 0.0892], ["Si", 0.1183, 0.3778, 0.0393], ["Ge", 0.3778, 0.1278, 0.0412], ["Si", 0.115, 0.8768, 0.0439], ["Ge", 0.3783, 0.6353, 0.0481], ["Si", 0.614, 0.3769, 0.0431], ["Ge", 0.8809, 0.1291, 0.0465], ["Si", 0.6244, 0.879, 0.0472], ["Ge", 0.8811, 0.6369, 0.0409], ["Si", 0.0096, 0.231, 0.9981], ["Ge", 0.2208, 0.0209, 0.9993], ["Si", 0.0218, 0.7448, 0.9945], ["Ge", 0.2341, 0.5364, 0.0026], ["Si", 0.5263, 0.2256, 0.9983], ["Ge", 0.7392, 0.0166, 0.0033], ["Si", 0.5189, 0.7427, 0.0053], ["Ge", 0.7192, 0.5327, 0.0036], ["O", 0.9535, 0.7792, 0.6337], ["O", 0.4758, 0.9812, 0.8947], ["O", 0.6847, 0.2996, 0.8992], ["O", 0.5662, 0.4144, 0.8111], ["O", 0.2224, 0.6181, 0.7588], ["Zn", 0.414, 0.8761, 0.7408], ["O", 0.6086, 0.6856, 0.6595], ["O", 0.9697, 0.5575, 0.739], ["O", 0.2053, 0.0362, 0.8389], ["O", 0.9192, 0.2692, 0.5493], ["O", 0.3069, 0.3066, 0.6769], ["Ti", 0.9021, 0.4145, 0.5281], ["O", 0.987, 0.5219, 0.5644], ["Ti", 0.6649, 0.5426, 0.786], ["O", 0.4585, 0.5363, 0.6056], ["O", 0.7351, 0.3847, 0.6786], ["Ti", 0.9426, 0.4013, 0.773], ["O", 0.748, 0.6797, 0.4836], ["O", 0.5563, 0.7181, 0.5463], ["Ti", 0.8698, 0.1595, 0.5932], ["O", 0.1088, 0.1633, 0.5905], ["O", 0.2156, 0.9123, 0.6437], ["O", 0.6255, 0.0957, 0.6589], ["Ti", 0.6414, 0.8538, 0.5717], ["Ti", 0.519, 0.3083, 0.899], ["O", 0.7983, 0.973, 0.9541], ["Zn", 0.2139, 0.7926, 0.6893], ["O", 0.7753, 0.6919, 0.5705], ["O", 0.1228, 0.6431, 0.9842], ["O", 0.1088, 0.1314, 0.9797], ["O", 0.7811, 0.4037, 0.7825], ["O", 0.9865, 0.0118, 0.8846], ["O", 0.5363, 0.2919, 0.6358], ["Zn", 0.1964, 0.08, 0.7225], ["O", 0.005, 0.2804, 0.813], ["Ti", 0.0848, 0.6441, 0.7789], ["Zn", 0.0915, 0.0231, 0.6307], ["Ti", 0.9705, 0.6633, 0.6909], ["O", 0.3026, 0.3363, 0.596], ["O", 0.51, 0.6419, 0.7824], ["O", 0.1068, 0.2407, 0.8914], ["Ti", 0.174, 0.2667, 0.6339], ["Ti", 0.668, 0.6066, 0.5244], ["O", 0.4265, 0.5084, 0.6831], ["O", 0.8844, 0.8738, 0.4591], ["O", 0.2489, 0.9766, 0.9434], ["O", 0.7562, 0.1636, 0.7299], ["O", 0.3855, 0.374, 0.4646], ["Ti", 0.3364, 0.9339, 0.6031], ["Ti", 0.8256, 0.3628, 0.9223], ["O", 0.1152, 0.7781, 0.8178], ["Zn", 0.9075, 0.5892, 0.859], ["O", 0.7165, 0.8808, 0.6242], ["O", 0.8799, 0.5668, 0.6485], ["Ti", 0.399, 0.4193, 0.825], ["Zn", 0.9165, 0.3924, 0.6647], ["O", 0.2435, 0.9593, 0.5555], ["O", 0.5484, 0.5285, 0.4908], ["O", 0.4507, 0.8224, 0.9691], ["Ti", 0.1891, 0.9087, 0.7991], ["O", 0.3823, 0.7382, 0.7001], ["O", 0.1131, 0.1477, 0.6772], ["O", 0.7544, 0.4649, 0.5382], ["O", 0.9672, 0.3247, 0.7238], ["O", 0.9248, 0.4305, 0.8842], ["Ti", 0.4405, 0.7258, 0.828], ["O", 0.6329, 0.1313, 0.9877], ["Zn", 0.3613, 0.2719, 0.5429], ["Zn", 0.149, 0.11, 0.5345], ["O", 0.7511, 0.9391, 0.8718], ["Zn", 0.0216, 0.1086, 0.8296], ["Ti", 0.9166, 0.6589, 0.5936], ["Ti", 0.3821, 0.8823, 0.9207], ["Ti", 0.0966, 0.368, 0.8589], ["Ti", 0.3802, 0.2914, 0.7291], ["O", 0.033, 0.5033, 0.487], ["O", 0.833, 0.7936, 0.7021], ["O", 0.0258, 0.5178, 0.8155], ["Ti", 0.4146, 0.3984, 0.6355], ["O", 0.1653, 0.7311, 0.4851], ["O", 0.5844, 0.7898, 0.8443], ["O", 0.9777, 0.8124, 0.9523], ["O", 0.4442, 0.4511, 0.8897], ["O", 0.0738, 0.3804, 0.6389], ["O", 0.5227, 0.0402, 0.4841], ["Ti", 0.6295, 0.0998, 0.5251], ["O", 0.2402, 0.2248, 0.5013], ["O", 0.5089, 0.1925, 0.5526], ["O", 0.7582, 0.629, 0.8224], ["O", 0.1171, 0.657, 0.6737], ["O", 0.2577, 0.5759, 0.5435], ["O", 0.4675, 0.2678, 0.9534], ["O", 0.3658, 0.873, 0.4602], ["Ti", 0.3109, 0.5662, 0.8995], ["Ti", 0.8536, 0.8997, 0.6507], ["Ti", 0.1136, 0.6099, 0.5281], ["O", 0.3573, 0.8464, 0.8034], ["O", 0.9213, 0.2764, 0.9603], ["O", 0.31, 0.1694, 0.7588], ["Ti", 0.665, 0.2383, 0.6878], ["O", 0.7166, 0.1994, 0.4907], ["O", 0.3856, 0.7685, 0.6108], ["Zn", 0.1238, 0.8647, 0.5262], ["O", 0.3561, 0.7408, 0.8898], ["O", 0.3252, 0.5319, 0.9565], ["O", 0.3508, 0.575, 0.8361], ["O", 0.2411, 0.9206, 0.7387], ["Zn", 0.6718, 0.0273, 0.7572], ["O", 0.8634, 0.2226, 0.6448], ["O", 0.9216, 0.9956, 0.6986], ["O", 0.0331, 0.7774, 0.7394], ["O", 0.4487, 0.2363, 0.8538], ["O", 0.7989, 0.8807, 0.7854], ["O", 0.7041, 0.9416, 0.5305], ["O", 0.5777, 0.9021, 0.735], ["O", 0.2484, 0.3414, 0.8319], ["O", 0.0375, 0.9992, 0.7783], ["O", 0.8731, 0.3762, 0.4615], ["Zn", 0.7062, 0.5485, 0.6728], ["Zn", 0.9336, 0.1669, 0.7028], ["Zn", 0.3836, 0.5846, 0.7394], ["O", 0.6951, 0.5971, 0.7336], ["Zn", 0.6566, 0.2706, 0.7887], ["O", 0.1686, 0.5063, 0.8894], ["Ti", 0.5327, 0.1262, 0.6128], ["O", 0.0598, 0.0046, 0.492], ["O", 0.714, 0.133, 0.5796], ["O", 0.8743, 0.7558, 0.8752], ["O", 0.518, 0.9608, 0.5833], ["O", 0.6411, 0.1122, 0.8089], ["Ti", 0.7496, 0.8049, 0.8369], ["Ti", 0.8851, 0.9043, 0.9101], ["Zn", 0.6614, 0.7657, 0.7164], ["Zn", 0.601, 0.0301, 0.8584], ["Zn", 0.3048, 0.1717, 0.8234], ["Ti", 0.4534, 0.6586, 0.6524], ["O", 0.5421, 0.2652, 0.7287], ["O", 0.3678, 0.4177, 0.765], ["O", 0.3764, 0.0864, 0.6255], ["O", 0.0401, 0.7373, 0.5567], ["Ti", 0.9263, 0.899, 0.747], ["O", 0.6121, 0.6442, 0.9858], ["O", 0.7708, 0.4869, 0.9524], ["Zn", 0.1338, 0.0782, 0.9096], ["Zn", 0.4002, 0.6506, 0.562], ["O", 0.9277, 0.0069, 0.6095]]}, "definitions": "The barrier for holes is the channel's valence edge less the insulator's, and that for electrons is the insulator's conduction edge less the channel's. By our own rule, the glass's valence edge passes over one filled level for every 20 anions, which in oxides usually puts it 0.2 to 0.7 eV under the highest, and with nitrogen can put it further. Its conduction edge passes over up to as many empty levels that are spread over fewer than ten atoms.", "run_times": ["r²SCAN and HSE06 on the channel's crystal in our DFT code (8 atoms): 40 s on 16 vCPUs (AMD EPYC).", "melt, quench and vibrations of the glass with PET-MAD, 6 runs (117 atoms): 964 to 1,126 s each on 4 vCPUs (Intel Xeon).", "r²SCAN relaxation of the glass in our DFT code, 6 runs (117 atoms): 205 to 996 s each on 16 vCPUs (AMD EPYC, Intel Xeon).", "levels of the glass in our DFT code, once with HSE06 and twice with dielectric-dependent PBE0, 6 runs (117 atoms): 366 to 647 s each on 16 vCPUs (AMD EPYC, Intel Xeon).", "melt and quench of the insulator on the channel with PET-MAD, 10 runs (234 atoms): 597 to 1,031 s each on 16 vCPUs (AMD EPYC, Intel Xeon).", "r²SCAN relaxation of the stack in our DFT code, 10 runs (234 atoms): 188 to 335 s each on 16 vCPUs (AMD EPYC)."]}